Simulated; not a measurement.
{"formula": "MoS2", "space_group": "P6_3/mmc", "property": "a dopant's or impurity's charge states, levels and formation energy", "of": {"defect": "interstitial N"}, "series": ["Guests between the atoms in MoS2 (P6_3/mmc)", "N between the atoms in different crystals"], "results": {"r²SCAN+rVV10": {"method": {"name": "r²SCAN+rVV10 supercell at one k-point, searched from several starting structures in PBEsol, corrected for its size, and set against HSE06's band edges, with the energies of the states that are stable or nearly so from a larger supercell of 114 atoms at four k-points", "program": "VASP 6.6.1 for the supercells and the alignment of the band edges, and our DFT code for the host's permittivities, gap in HSE06 and competing phases, with our own scripts for the search, the relaxations and the size correction", "known_error": "As it's run here, against 10 measured levels of interstitials (all in Si or Ge), this method was 0.08 eV off on average, or 7% of the gap (18% at worst), where guessing mid-gap is 27% off. Any that it didn't find in the gap (2) count as at its edge. That passed our mark. The tests of the method as it's run here weren't blind: the calculation, and our rules for which values count, were refined after results on those cases had been seen, though nothing was fitted to them. Formation energies were checked only for 8 interstitial 3d metals in Si, and were 0.43 eV (16%) from measured ones on average, and mostly too low.", "formation_energies": "They are VASP's, all raised by 0.13 eV, which is our DFT code's difference from it on single points at a charge of −1, each with its own elements. That is because VASP's PAW files here are lighter."}, "values": {"host_band_gap_in_HSE06_eV": 1.48, "stable_charges": [0, -1], "transition_levels": [{"charges": "0/-1", "above_valence_band_eV": 0.7, "below_conduction_band_eV": 0.78}], "formation_energy_with_fermi_level_at_valence_band_top_eV": {"+1": 3.68, "0": 3.64, "-1": 4.34}, "formation_energy_with_fermi_level_in_mid_gap_eV": 3.6, "growth_for_these_energies": {"favours_the_defect": "most", "chemical_potentials_from_elements_at_0_K_eV": {"N": -1.03}, "in_equilibrium_with": ["N₂ gas at 1000 K and 1 bar"]}, "unpaired_electrons": {"0": 1, "-1": 0}}, "bader_charges": {"method": "Bader's partition of r²SCAN+rVV10's density in our DFT code, on VASP's structures and spins, in units of e. They are usually much smaller than formal charges.", "by_the_cell's_charge": {"0": {"guest": -1.39, "nearest_neighbours": [{"element": "S", "count": 1, "mean_charge": 0.48, "in_the_perfect_crystal": -0.66}]}, "−1": {"guest": -1.37, "nearest_neighbours": [{"element": "S", "count": 1, "mean_charge": 0.23, "in_the_perfect_crystal": -0.66}]}}}, "second_code": {"method": "Our DFT code repeated the stable states in r²SCAN+rVV10 as single points on VASP's structures and spins, with its own PAW files and its own energies of the elements. It then searched each for a lower electronic state, with the spin free and the atoms held. The structures, the band edges, any change in a larger supercell and any hydrogen-like estimate are taken from the first calculation, so those aren't checked.", "levels_above_valence_band": {"(0/−1)": {"VASP_eV": 0.7, "dft_eV": 0.68, "difference_as_percent_of_the_gap": -1.6}}, "formation_energy_from_the_elements_in_mid_gap": {"VASP_eV": 2.43, "dft_eV": 2.57, "difference_as_percent": 5.5}, "search_by_charge": {"0": "It found no state more than 0.05 eV lower.", "−1": "It found no state more than 0.05 eV lower."}}, "g0w0": {"method": "Our DFT code ran G₀W₀ from r²SCAN, without spin–orbit coupling, on the host's own cell, with a k-mesh of 5×5×2, and on the defect's closed shells, with the supercell's 54 sites and one k-point. A closed shell's quasiparticle gives the level with the atoms held, and our own code corrects that for the cell's size, taking its charge as a point. It also adds the change that treating the layers as dielectric slabs makes to r²SCAN+rVV10's level in that cell. VASP's energy of the relaxation that follows is added where an electron leaves, and subtracted where one arrives. A level that takes several electrons at once is the mean of its steps. These levels weren't converged in the cell's size or checked against measurements, and a d or f level can depend strongly on the functional from which G₀W₀ starts.", "host's_gap_eV": 1.41, "levels": {"(0/−1)": {"r²SCAN+rVV10's_level_as_percent_of_HSE06's_gap": 47, "G₀W₀'s_level_above_its_valence_band_eV": 0.71, "as_percent_of_its_gap": 50, "steps": [{"from_charge": -1, "to_charge": 0, "G₀W₀'s_level_with_the_atoms_held_eV": 0.68, "r²SCAN+rVV10's_relaxation_energy_eV": 0.09, "change_in_a_larger_supercell_eV": -0.06}]}}}}, "HSE06": {"method": {"name": "HSE06 supercell at one k-point, with the atoms relaxed from where r²SCAN+rVV10 left them after a search in PBEsol, and corrected for its size, with r²SCAN+rVV10's changes of energy in a larger supercell of 114 atoms at four k-points", "program": "Our DFT code, after the semilocal runs in VASP 6.6.1, with our own scripts for the search, the relaxations and the size correction", "known_error": "As it's run here, against 9 measured levels of interstitials (all in Si or Ge), this method was 0.13 eV off on average, or 12% of the gap (28% at worst), where guessing mid-gap is 26% off. Any that it didn't find in the gap (2) count as at its edge. That missed our pass mark, since it lacked over a fifth of the levels. It gave no value for 1 more. The tests of the method as it's run here weren't blind: the calculation, and our rules for which values count, were refined after results on those cases had been seen, though nothing was fitted to them."}, "values": {"host_band_gap_eV": 1.35, "stable_charges": [0, -1], "transition_levels": [{"charges": "0/-1", "above_valence_band_eV": 0.69, "below_conduction_band_eV": 0.66}]}}, "DD-RSH-CAM": {"method": {"name": "DD-RSH-CAM supercell at one k-point, with the atoms relaxed from where r²SCAN+rVV10 left them after a search in PBEsol, and corrected for its size, with r²SCAN+rVV10's changes of energy in a larger supercell of 114 atoms at four k-points", "program": "Our DFT code, after the semilocal runs in VASP 6.6.1, with our own scripts for the search, the relaxations and the size correction", "known_error": "As it's run here, against 9 measured levels of interstitials (all in Si or Ge), this method was 0.23 eV off on average, or 20% of the gap (54% at worst), and mostly too high, where guessing mid-gap is 26% off. Any that it didn't find in the gap (2) count as at its edge. That missed our pass mark, since it lacked over a fifth of the levels. It gave no value for 1 more. The tests of the method as it's run here weren't blind: the calculation, and our rules for which values count, were refined after results on those cases had been seen, though nothing was fitted to them."}, "values": {"host_band_gap_eV": 1.38, "stable_charges": [0, -1], "transition_levels": [{"charges": "0/-1", "above_valence_band_eV": 0.68, "below_conduction_band_eV": 0.69}], "capture_of_a_carrier": {"check_of_the_relaxation_energy": {"method": "r²SCAN+rVV10 in VASP, on its own structures, corrected for each cell's size", "in_the_first_supercell_at_one_k_point_eV": 0.11, "in_114_atoms_with_four_k_points_eV": 0.1}, "charge_before": 0, "captures": "electron", "zero_phonon_line_eV": 0.69, "relaxation_energy_eV": 0.11, "mean_phonon_energy_meV": 39, "huang_rhys_factor": 3.0, "classical_barrier_to_nonradiative_capture_eV": 0.73, "emission_peak_if_radiative_eV": 0.58, "emission_width_at_300_K_eV": 0.2}}}}, "formation_energy_from_the_elements_in_mid_gap": {"about": "The guest comes from its element at 0 K, and any atom that it replaces returns to its own, so no compound limits their chemical potentials. The Fermi level is in the middle of HSE06's gap, and each method has its own lowest charge there. The elements have r²SCAN's structures and magnetic orders in each method, but for weak moments and moves worth under 0.05 eV, and any change that r²SCAN found in a larger supercell is added in each. Unless it's noted otherwise, the r²SCAN and rev-vdW-DF2 values are VASP's, shifted by our DFT code's difference from it on single points in r²SCAN. The HSE06 value comes from the same code and supercells as its levels, with no dispersion forces. The rev-vdW-DF2 value comes from single points in VASP on r²SCAN's structures and spins, at each charge within 0.5 eV of the lowest in r²SCAN. HSE06's and rev-vdW-DF2's formation energies haven't been checked against measurements. The charge in mid-gap is −1 in r²SCAN+rVV10, 0 in HSE06, −1 in rev-vdW-DF2.", "r²SCAN+rVV10": {"program": "VASP, shifted towards our DFT code", "charge": -1, "energy_eV": 2.57}, "HSE06": {"program": "our DFT code", "charge": 0, "energy_eV": 3.14, "by_charge_with_fermi_level_at_valence_band_top_eV": {"0": 3.14, "−1": 3.83}}, "rev-vdW-DF2": {"program": "VASP, shifted towards our DFT code", "charge": -1, "energy_eV": 2.32}, "agreement": {"on_the_sign": "they agree", "spread_eV": 0.82, "spread_as_percent_of_the_mean_size": 31}}, "explaining_quantities": {"about": "These are for the first supercell, and the charges that came out stable, except those whose energy is only an estimate. Each functional relaxes from the last one's structure, and stops once it's predicted to gain under 8 meV more (16 in r²SCAN, after its first step), so distances may be a few hundredths of an Å off its own minimum, or still the last one's. One k-point can split bonds that should be equal, by as much as 6% for a soft centre in a narrow gap, and so a splitting of that size doesn't show a real distortion. A guest's move off its site may be false too. Orbitals are Kohn–Sham ones at the supercell's one k-point, which misses the band edges, and count from that functional's own valence-band top with no correction for the cell's charge, so they aren't transition levels. The nearest atoms needn't all be bonded.", "host_band_edges_on_r²SCAN+rVV10's_structure_with_the_mean_potentials_aligned": {"r²SCAN+rVV10": {"valence_band_top_eV": 0.0, "conduction_band_bottom_eV": 1.02}, "HSE06": {"valence_band_top_eV": -0.29, "conduction_band_bottom_eV": 1.19}}, "host_static_permittivity_in_r²SCAN_principal_values": [5.8, 14.8, 14.8], "r²SCAN+rVV10": {"moments_and_shares": "within VASP's atomic spheres", "by_charge": {"0": {"nearest_atoms_Å": {"S": [1.66], "Mo": [2.1, 2.1, 2.13]}, "largest_move_of_a_host_atom_Å": 1.02, "the_cell's_moment_μB": 1, "moment_on_the_guest_μB": 0.03, "highest_filled_orbital": {"eV": -0.22, "percent_on_the_guest": 4}, "lowest_empty_orbital": {"eV": 0.5, "percent_on_the_guest": 3}}, "-1": {"nearest_atoms_Å": {"S": [1.67], "Mo": [2.11, 2.11, 2.11]}, "largest_move_of_a_host_atom_Å": 0.98, "the_cell's_moment_μB": 0, "highest_filled_orbital": {"eV": 0.28, "percent_on_the_guest": 3}, "lowest_empty_orbital": {"eV": 1.35, "percent_on_the_guest": 0}}}}, "HSE06": {"moments_and_shares": "Hirshfeld's and Voronoi's, in our DFT code", "by_charge": {"0": {"nearest_atoms_Å": {"S": [1.64], "Mo": [2.09, 2.1, 2.12]}, "largest_move_of_a_host_atom_Å": 1.01, "the_cell's_moment_μB": 1, "moment_on_the_guest_μB": 0.06, "highest_filled_orbital": {"eV": -0.32, "percent_on_the_guest": 3}, "lowest_empty_orbital": {"eV": 1.0, "percent_on_the_guest": 5}}, "-1": {"nearest_atoms_Å": {"S": [1.65], "Mo": [2.1, 2.1, 2.1]}, "largest_move_of_a_host_atom_Å": 0.98, "the_cell's_moment_μB": 0, "highest_filled_orbital": {"eV": 0.29, "percent_on_the_guest": 5}, "lowest_empty_orbital": {"eV": 1.73, "percent_on_the_guest": 0}}}}, "DD-RSH-CAM": {"moments_and_shares": "Hirshfeld's and Voronoi's, in our DFT code", "by_charge": {"0": {"nearest_atoms_Å": {"S": [1.64], "Mo": [2.09, 2.09, 2.12]}, "largest_move_of_a_host_atom_Å": 1.01, "the_cell's_moment_μB": 1, "moment_on_the_guest_μB": 0.06, "highest_filled_orbital": {"eV": -0.26, "percent_on_the_guest": 5}, "lowest_empty_orbital": {"eV": 0.96, "percent_on_the_guest": 5}}, "-1": {"nearest_atoms_Å": {"S": [1.65], "Mo": [2.1, 2.1, 2.1]}, "largest_move_of_a_host_atom_Å": 0.98, "the_cell's_moment_μB": 0, "highest_filled_orbital": {"eV": 0.3, "percent_on_the_guest": 5}, "lowest_empty_orbital": {"eV": 1.74, "percent_on_the_guest": 0}}}}}, "structure": {"host": {"relaxed_in": "r²SCAN+rVV10", "relaxed_by": "our DFT code", "cell": {"a": 3.173, "c": 12.436}, "sites": [["Mo", "2c", "1/3", "2/3", 0.25], ["S", "4f", "1/3", "2/3", 0.6249]], "starting_structure": "a measured one from the Crystallography Open Database"}, "defect_in_r²SCAN+rVV10": {"supercell_vectors_Å": [[9.52, 0.0, 0.0], [4.76, 8.244, 0.0], [0.0, 0.0, 12.436]], "the_16_nearest_atoms_from_the_guest_by_charge_Å": {"0": [["S", 0.0, 0.28, -1.63], ["Mo", -1.56, -0.88, 1.1], ["Mo", 1.57, -0.88, 1.1], ["Mo", 0.01, 1.83, 1.09], ["S", 0.0, 0.02, 2.7], ["S", -1.57, -2.68, -0.51], ["S", 1.57, -2.68, -0.52], ["S", 3.12, 0.01, -0.51], ["S", -3.13, 0.01, -0.51], ["S", -1.56, 2.75, -0.51], ["S", 1.57, 2.75, -0.51], ["Mo", 0.01, -3.64, 1.03], ["Mo", -3.16, 1.85, 1.03], ["Mo", 3.17, 1.85, 1.03], ["S", -1.59, -2.74, 2.59], ["S", 1.6, -2.74, 2.59]], "-1": [["S", 0.01, 0.01, -1.67], ["Mo", 0.0, 1.79, 1.1], ["Mo", -1.56, -0.9, 1.1], ["Mo", 1.56, -0.9, 1.1], ["S", 0.0, -0.01, 2.7], ["S", 1.54, 2.7, -0.52], ["S", 3.11, -0.02, -0.52], ["S", -1.55, 2.7, -0.52], ["S", 1.57, -2.7, -0.52], ["S", -3.12, -0.02, -0.52], ["S", -1.57, -2.7, -0.52], ["Mo", -3.16, 1.83, 1.01], ["Mo", 0.0, -3.66, 1.01], ["Mo", 3.17, 1.83, 1.01], ["S", 1.61, 2.76, 2.58], ["S", -1.6, 2.76, 2.59]]}}}, "notes": {"on all the methods": ["Charges from +1 to −3 were calculated, in a supercell of 54 atoms whose images lie 9.5 Å apart. There, at one mean-value k-point, away from Γ, VASP relaxed 62 defect structures with PBEsol, and then, with r²SCAN+rVV10, the best at each charge that the defect held. A relaxation stops, often at its first step in the second functional, once it is predicted to gain under 4 meV more in the first or 8 meV in the second (16 after its first step), and that gain is counted. One that runs out of steps may have up to 50 meV left. The size correction (after Kumagai and Oba) uses a static permittivity of 5.8 to 14.8 by axis. That correction takes the crystal as uniform, and served for the search's comparisons of sites, structures and spins in PBEsol and r²SCAN+rVV10, and for relaxation energies. For the formation energies and levels it was then replaced, in each functional and supercell, by a like correction for a Gaussian charge in a stack of dielectric slabs, one for each layer, with 0.7 Å of vacuum between them and the same overall permittivities. That includes a dipole across the nearest gap between layers, whose size was matched to the far atoms' potentials. None of the tests against measurements used the slabs. Of the structures in PBEsol, 36 began from random places, at charges of +1, 0 and −1. Where PBEsol left other forms near the best there, the lowest few were relaxed in r²SCAN+rVV10 too. Last, one in PBEsol began from the best structure of a nearby charge. That stage found no clearly lower state that is counted.", "Each layer's mean position in its plane was held, since in a supercell one defect can make whole layers slide, as it couldn't in a large crystal.", "Only its likeliest places and some random ones were calculated, so a lower one may have been missed.", "A guest that takes a host atom's site, and leaves that atom between the others, can count as this defect too, but the search often misses such forms. The values aren't compared with those of the two as separate defects, which may cost less.", "Only the nearest neighbours are listed, so longer bonds may be left out.", "Every value leaves out spin–orbit coupling, which in r²SCAN+rVV10 hardly changes the host's gap.", "The host was relaxed with its symmetry kept. On a coarser k-mesh that both codes took, VASP's gap with the supercell's PAW files differs from our DFT code's in HSE06 by +0.013 eV (+0.9%), and in DD-RSH-CAM by +0.011 eV (+0.7%).", "DD-RSH-CAM's share of exact exchange comes from the electronic permittivity in r²SCAN, and wasn't made self-consistent. Fitted to the screening in the random-phase approximation on r²SCAN's bands, its inverse range is 1.39 Å⁻¹.", "The search can still miss a lower structure. In 91 settled defects of a random sample, twelve further random starting structures at each charge that they held lowered the least energy at some Fermi level by over 0.1 eV in 11, in r²SCAN's first supercell. The median of those falls was 0.4 eV (17% of the gap), and the largest 1.9 eV. Counting unstable charges too, 27 of 424 states fell by over 0.1 eV. This record's values include no such further random structures.", "To scale any error here, 0.1 eV is 6.8% of this crystal's gap in HSE06. The tests and other runs of ours that the methods' notes cite mostly used earlier builds of the programs."], "on r²SCAN+rVV10": ["Aligned by the mean electrostatic potential, HSE06's valence-band top lies 0.29 eV below r²SCAN+rVV10's, and its conduction-band bottom 0.17 eV above r²SCAN+rVV10's, whose gap is 1.02 eV with the supercell's settings. Unless it is said below, a deep level stays put while those edges move, so its depth changes by that edge's shift.", "With r²SCAN+rVV10, VASP also relaxed the states that are stable or nearly so in a larger supercell, of 114 atoms whose images lie 13.8 Å apart, and corrected them likewise. That changed their energies by −0.05 eV at +1, −0.06 eV at 0 and −0.12 eV at −1. In that cell they and the perfect crystal were last relaxed with four k-points in place of one, which by itself changed their energies by up to 0.01 eV. The results include those changes, while the structures and the relaxation that follows a capture are the first cell's. Any other charge takes the change of the nearest one that was repeated. Counting from the valence-band top, the first cell alone gave (0/−1) at 0.76 eV. A still larger cell might move the formation energy by up to as much again, either way.", "No positive state was found to be stable in the gap (though the crossing (+1/0) lies only 0.04 eV inside the valence band).", "At a charge of −1, it has 1 S at 1.67 Å, and one S atom has moved 1.0 Å away from it. At a charge of 0, with one unpaired electron and 49% of the atoms' spin on one S, it has 1 S at 1.66 Å, and one S atom has moved 1.0 Å away from it.", "From its element at 0 K, whatever else that would form, it costs 1.03 eV less.", "At a charge of 0 the defect can capture an electron from the conduction-band bottom, which frees 0.78 eV. The atoms then move, by 1.6 amu^½ Å in mass-weighted distance, and give 0.11 eV to phonons, so the emission peaks at 0.67 eV. By the forces that set off that motion, the phonons' mean energy is 30 meV, and so the Huang–Rhys factor is 3.6. That makes the band 0.13 eV wide at half its height in the cold, and 0.19 eV at 300 K. The two states' parabolas cross 1.0 eV up, which is the classical barrier to capture without light. Any error in HSE06's gap passes into these energies. Stiff modes rule the phonons' mean energy, so the Huang–Rhys factor is a lower bound. In our tests of an earlier version of this method in GaN, emission peaks were 0.15 to 0.9 eV too low, or 4 to 26% of its gap.", "With the Fermi level at the valence-band top, the formation energy is 10.54 eV at a charge of −3. By these runs that charge is never stable, and in a larger cell the defect may not keep it.", "N₂ is taken as no richer than at 1000 K and 1 bar, and all else is at 0 K.", "The chemical potentials rest on energies at 0 K in r²SCAN+rVV10, by our DFT code, of the elements, the host and any competing phases, each relaxed within its symmetry and searched for lower magnetic states in small cells. Those phases were picked from lists of known and predicted crystals by earlier calculations and learned potentials' estimates, so one may have been missed. Unmeasured cells that seem to be only the host with a little of the guest weren't counted."], "on HSE06": ["Our DFT code then relaxed the perfect cell and four of the defect's structures in HSE06, on the same lattice but without dispersion forces. The perfect cell's atoms moved by up to 0.02 Å, which gained 0.14 eV, and the defect's structures were given the same moves beforehand. The valence-band top and the gap of 1.35 eV are HSE06's by our DFT code for the crystal's own cell, whose atoms were relaxed likewise, but on a k-mesh and with its symmetry kept. That narrowed the gap by 0.13 eV.", "At each structure's end our DFT code searched for a lower electronic state, with the net spin free. The atoms were held in that search, so it can miss a state that is lower only once they have moved. For the states that count it found none more than 0.03 eV lower.", "With r²SCAN+rVV10, VASP also relaxed the states that are stable or nearly so in a larger supercell, of 114 atoms whose images lie 13.8 Å apart, and corrected them likewise. That changed their energies by −0.05 eV at +1, −0.06 eV at 0 and −0.12 eV at −1. In that cell they and the perfect crystal were last relaxed with four k-points in place of one, which by itself changed their energies by up to 0.01 eV. HSE06 wasn't run in that cell, and its energies at those charges are given the same changes. Any other charge takes the change of the nearest one that was repeated.", "As the Fermi level rises through the gap, the defect's charge goes from 0 to −1. (0/−1) lies 0.69 eV above the valence-band top and 0.66 eV below the conduction-band bottom. No positive state was found to be stable in the gap (though the crossing (+1/0) lies only 0.05 eV inside the valence band).", "Counting from the valence-band top, the study from r²SCAN+rVV10's energies, in HSE06's gap of 1.48 eV on r²SCAN's structure, has (0/−1) at 0.70 eV.", "At a charge of −1, it has 1 S at 1.65 Å, and one S atom has moved 1.0 Å away from it. At a charge of 0, with one unpaired electron and 54% of the atoms' spin on one S, it has 1 S at 1.64 Å, and one S atom has moved 1.0 Å away from it.", "The defect's own relaxation in HSE06 gained 0.01 eV at +1, 0.00 eV at 0, 0.01 eV at −1 and 0.03 eV at −3.", "At a charge of −1 the defect can capture a hole from the valence-band top, which frees 0.69 eV. The atoms then move, by 1.6 amu^½ Å in mass-weighted distance, and give 0.09 eV to phonons, so the emission peaks at 0.60 eV. By the forces that set off that motion, the phonons' mean energy is 30 meV, and so the Huang–Rhys factor is 3.0. That makes the band 0.12 eV wide at half its height in the cold, and 0.17 eV at 300 K. The two states' parabolas cross 1.0 eV up, which is the classical barrier to capture without light. Any error in HSE06's gap passes into these energies. Stiff modes rule the phonons' mean energy, so the Huang–Rhys factor is a lower bound. This hybrid's light, as it's calculated here, wasn't checked against measurement.", "The search can miss holes that are trapped on separate anions, and the hybrid was given a further start for them only where its notes say so, on one choice of atoms. So a state with several holes may lie lower than any here, by some tenths of an eV or more, which would move or add levels on the valence band's side."], "on DD-RSH-CAM": ["Our DFT code then relaxed the perfect cell and four of the defect's structures in DD-RSH-CAM, on the same lattice but without dispersion forces. The perfect cell's atoms moved by up to 0.02 Å, which gained 0.14 eV, and the defect's structures were given the same moves beforehand. The valence-band top and the gap of 1.38 eV are DD-RSH-CAM's by our DFT code for the crystal's own cell, whose atoms were relaxed likewise, but on a k-mesh and with its symmetry kept. That narrowed the gap by 0.11 eV. DD-RSH-CAM's share of exact exchange falls from 100% at short range to 8% at long range, which is the inverse of the crystal's electronic permittivity, and is half way between at 0.3 Å. Where a band edge is made of d levels whose shell isn't full, DD-RSH-CAM's gap can be far too wide: by 1 to 3 eV in the monoxides from MnO to NiO (Liu et al., 2020, J. Phys.: Condens. Matter 32, 015502). In our tests it is 0.7 eV too wide in TiO₂, whose shell is empty, and in LiCoO₂, whose cobalt has no moment, it is 6.5 eV where HSE06 gives 4.2.", "At each structure's end our DFT code searched for a lower electronic state, with the net spin free. The atoms were held in that search, so it can miss a state that is lower only once they have moved. For the states that count it found none more than 0.03 eV lower.", "With r²SCAN+rVV10, VASP also relaxed the states that are stable or nearly so in a larger supercell, of 114 atoms whose images lie 13.8 Å apart, and corrected them likewise. That changed their energies by −0.05 eV at +1, −0.06 eV at 0 and −0.12 eV at −1. In that cell they and the perfect crystal were last relaxed with four k-points in place of one, which by itself changed their energies by up to 0.01 eV. DD-RSH-CAM wasn't run in that cell, and its energies at those charges are given the same changes. Any other charge takes the change of the nearest one that was repeated.", "As the Fermi level rises through the gap, the defect's charge goes from 0 to −1. (0/−1) lies 0.68 eV above the valence-band top and 0.69 eV below the conduction-band bottom. No positive state was found to be stable in the gap (though the crossing (+1/0) lies only 0.03 eV inside the valence band).", "Counting from the valence-band top, the study from r²SCAN+rVV10's energies, in HSE06's gap of 1.5 eV, has (0/−1) at 0.70 eV. That puts (0/−1) 0.78 eV below HSE06's conduction-band bottom.", "At a charge of −1, it has 1 S at 1.65 Å, and one S atom has moved 1.0 Å away from it. At a charge of 0, with one unpaired electron and 51% of the atoms' spin on one S, it has 1 S at 1.64 Å, and one S atom has moved 1.0 Å away from it.", "The defect's own relaxation in DD-RSH-CAM gained 0.01 eV at +1, 0.01 eV at 0, 0.01 eV at −1 and 0.04 eV at −3.", "At a charge of 0 the defect can capture an electron from the conduction-band bottom, which frees 0.69 eV. The atoms then move, by 1.6 amu^½ Å in mass-weighted distance, and give 0.11 eV to phonons, so the emission peaks at 0.58 eV. By the forces that set off that motion, the phonons' mean energy is 39 meV, and so the Huang–Rhys factor is 3.0. That makes the band 0.16 eV wide at half its height in the cold, and 0.20 eV at 300 K. The two states' parabolas cross 0.73 eV up, which is the classical barrier to capture without light. Any error in DD-RSH-CAM's gap passes into these energies. Stiff modes rule the phonons' mean energy, so the Huang–Rhys factor is a lower bound. This hybrid's light, as it's calculated here, wasn't checked against measurement.", "The search can miss holes that are trapped on separate anions, and the hybrid was given a further start for them only where its notes say so, on one choice of atoms. So a state with several holes may lie lower than any here, by some tenths of an eV or more, which would move or add levels on the valence band's side."]}, "run_times": ["HSE06 single point, with a search for lower states, in our DFT code, 2 runs (54 to 55 atoms): 465 to 715 s each on 8 vCPUs (AMD EPYC).", "HSE06 relaxation, with a search for lower states, in our DFT code (54 atoms): 175 s on 8 vCPUs (AMD EPYC).", "HSE06 band edges of the host in our DFT code, 2 runs (6 atoms): 19 s each on 16 vCPUs (AMD EPYC).", "HSE06 relaxation of the host's own cell in our DFT code (6 atoms): 13 s on 8 vCPUs (AMD EPYC).", "HSE06 relaxation, with a search for lower states, in our DFT code, 4 runs (55 atoms): 15 to 46 s each on one H200.", "DD-RSH-CAM single point, with a search for lower states, in our DFT code (54 atoms): 656 s on 8 vCPUs (Intel Xeon).", "DD-RSH-CAM relaxation, with a search for lower states, in our DFT code (54 atoms): 242 s on 8 vCPUs (AMD EPYC).", "DD-RSH-CAM band edges of the host in our DFT code, 2 runs (6 atoms): 19 to 24 s each on 16 vCPUs (AMD EPYC).", "DD-RSH-CAM relaxation of the host's own cell in our DFT code (6 atoms): 11 s on 8 vCPUs (AMD EPYC).", "DD-RSH-CAM relaxation, with a search for lower states, in our DFT code, 4 runs (55 atoms): 24 to 44 s each on one H200.", "DD-RSH-CAM single point, with a search for lower states, in our DFT code (55 atoms): 11 s on one H200.", "HSE06 single point of a reference in our DFT code (2 atoms): 8 s on 8 vCPUs (AMD EPYC).", "r²SCAN+rVV10 single point, with a search for lower states, in our DFT code, 3 runs (54 to 55 atoms): 97 to 200 s each on 8 vCPUs (AMD EPYC, Intel Xeon).", "r²SCAN+rVV10 single point of a reference in our DFT code (2 atoms): 3 s on 8 vCPUs (AMD EPYC).", "G₀W₀ of the host in our DFT code (6 atoms): 8 s on 16 vCPUs (AMD EPYC).", "G₀W₀ of a doped supercell in our DFT code (55 atoms): 83 s on 16 vCPUs (Intel Xeon)."]}